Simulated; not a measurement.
{"formula": "GdScO3", "space_group": "Pnma", "property": "infrared spectrum", "method": {"name": "PBEsol, from the harmonic vibrations at Γ and the Born charges", "program": "dft", "known_error": "In our tests of r²SCAN on 200 measured infrared and Raman lines of 41 crystals, half of the frequencies were within 1.6% and nine in ten within 7%, soft ones worst, but no intensity was compared with a measurement; none of those tests was in PBEsol."}, "notes": ["By symmetry, the optical modes are 7Ag + 5B1g + 7B2g + 5B3g, seen in Raman spectra alone; 9B1u + 7B2u + 9B3u, seen in infrared spectra alone; and 8Au, seen in neither.", "The lines are at their harmonic, transverse frequencies. Stability away from Γ wasn't calculated. Only some are described one by one, mostly the strongest. Intensities are areas, averaged over directions and for a mole of the formula as it's written. A relative one has the largest as 100, and is null where symmetry forbids the line. Brackets give the direction of the field that is absorbed. Only the main shares of the kinetic energy are given. A line with no motion named may still stretch bonds.", "The remaining notes are on the crystal's structure and ground state.", "The gap in r²SCAN is typically 20 to 30% too narrow, by our tests.", "r²SCAN can choose the wrong magnetic order, or give one to a crystal that really has none."], "caution": "Some of these results are doubtful; see the notes after them.", "structure": {"cell": {"a": 5.749, "b": 7.945, "c": 5.479}, "sites": [["Gd", "4c", 0.0605, 0.25, 0.4819], ["Sc", "4a", 0, 0, 0], ["O", "4c", 0.4497, 0.25, 0.6222], ["O", "8d", 0.1955, 0.5639, 0.6931]], "relaxed_in": "r²SCAN", "starting_structure": "a measured one from the Crystallography Open Database"}, "values": {"infrared_active_lines": 25, "strongest_line_cm-1": 331, "its_intensity_km_per_mol": 664, "total_intensity_km_per_mol": 5428, "highest_polar_longitudinal_frequency_cm-1": 664, "lines": [{"frequency_cm-1": 81, "symmetry": "Au", "relative_intensity": null, "raman_active": false, "kinetic_energy": "Gd 74%, O 19%"}, {"frequency_cm-1": 121, "symmetry": "B2u (∥ b)", "relative_intensity": 46, "raman_active": false, "kinetic_energy": "O 70%, Gd 19%"}, {"frequency_cm-1": 163, "symmetry": "B1u (∥ c)", "relative_intensity": 59, "raman_active": false, "kinetic_energy": "O 57%, Gd 28%, Sc 15%"}, {"frequency_cm-1": 190, "symmetry": "B3u (∥ a)", "relative_intensity": 43, "raman_active": false, "kinetic_energy": "O 43%, Gd 32%, Sc 25%"}, {"frequency_cm-1": 276, "symmetry": "B1u (∥ c)", "relative_intensity": 61, "raman_active": false, "kinetic_energy": "Sc 62%, O 34%"}, {"frequency_cm-1": 279, "symmetry": "B2u (∥ b)", "relative_intensity": 68, "raman_active": false, "kinetic_energy": "Sc 76%, O 22%"}, {"frequency_cm-1": 331, "symmetry": "B3u (∥ a)", "relative_intensity": 100, "raman_active": false, "kinetic_energy": "Sc 60%, O 40%"}, {"frequency_cm-1": 366, "symmetry": "B1u (∥ c)", "relative_intensity": 91, "raman_active": false, "kinetic_energy": "Sc 51%, O 43%", "motion": "stretches Sc–O"}, {"frequency_cm-1": 369, "symmetry": "B2u (∥ b)", "relative_intensity": 62, "raman_active": false, "kinetic_energy": "Sc 75%, O 25%", "motion": "stretches Sc–O"}, {"frequency_cm-1": 654, "symmetry": "B3g", "relative_intensity": null, "raman_active": true, "kinetic_energy": "O 100%", "motion": "stretches Sc–O"}], "all_absorbing_lines_cm-1": [95, 107, 121, 163, 184, 190, 233, 274, 276, 279, 291, 322, 331, 332, 353, 366, 369, 409, 420, 456, 466, 477, 479, 520, 538], "their_relative_intensities": [1, 2, 46, 59, 0, 43, 16, 31, 61, 68, 1, 8, 100, 40, 20, 91, 62, 39, 36, 7, 21, 0, 37, 24, 5]}, "measured": ["The measured highest Raman-active phonon that isn't an LO mode is 669 cm⁻¹, at room temperature, by Raman scattering, on a single crystal (Chaix-Pluchery and Kreisel, arXiv:0904.3896, 2009).", "A measured frequency includes anharmonicity, which a harmonic one leaves out, and a mode that the measurement doesn't see can lie higher."], "ground_state": {"method": "r²SCAN", "program": "dft", "energy_above_hull_meV_per_atom": 0, "magnetic_order": "antiferromagnetic"}, "notes_on_the_results": {"notes": ["Perturbation theory here doesn't take r²SCAN with spin, so the crystal was relaxed again in PBEsol. These results are for that crystal, and the structure that is given is the one from which it began. The new cell is 1.7% smaller, and its gap on the k-mesh is 3.46 eV.", "The second strongest line, at 366 cm⁻¹, is 91% as strong as the strongest, so a small error could make them change places.", "The Born charges, as means over directions and each element's atoms, are 3.96 for Gd, 4.07 for Sc and −2.68 for O.", "The remaining notes are on the crystal's structure and ground state.", "Learned potentials relaxed some other structures of this formula and put them higher, and DFT didn't calculate them, so one may still be lower."]}, "run_times": {"this_property": ["PBEsol single point, 2 runs (20 atoms, spin-polarised): 16 s (36 k-points) and 2.4 min (150 k-points) on 4 vCPUs.", "PBEsol relaxation (20 atoms, 36 k-points, spin-polarised, 6 steps): 48 s on 16 vCPUs (Intel Xeon).", "PBEsol single point with band energies (20 atoms, 150 k-points, bands at 70 k-points, spin-polarised): 93 s on 16 vCPUs (AMD EPYC).", "PBEsol single point with band energies (20 atoms, 150 k-points, bands at 4 k-points, spin-polarised): 43 s on 4 vCPUs (AMD EPYC).", "PBEsol DFPT Γ-point phonons, permittivity and Born charges with their ground state (20 atoms, 36 k-points, 144-point k-mesh for the field's response in a reduced basis, spin-polarised): 5.8 min on 16 vCPUs (AMD EPYC).", "Together these used 2.4 vCPU-hours."]}}